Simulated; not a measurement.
{"material": "amorphous B₀.₆Sc₀.₄O₁.₅ on GaN", "family": "amorphous insulators on GaN and silicon carbide", "design": {"channel": "GaN", "host": "B", "guest": "Sc", "share": 0.4, "nitrogen": 0}, "what": "one cell of amorphous B₀.₆Sc₀.₄O₁.₅", "formula": "Sc19B29O72", "method": "Quenched from the melt with the learned potential PET-MAD, which also gave the vibrations, and relaxed with its cell in r²SCAN (our DFT code). The gap with vibrations is from one snapshot, so its difference from the gap at rest is noisy. A gap is at Γ. It passes over one filled level for every 20 anions, and up to as many empty ones that are spread over fewer than ten atoms. The optical permittivity is from r²SCAN in VASP.", "check_against_measurements": {"summary": "Barriers for holes were compared with 18 photoemission values from three groups, mostly of simple oxides on GaN. A change of insulator within one group's values was 0.63 eV off, against 1.03 eV for predicting no change, but among the metal oxides alone it was hardly better than predicting no change. Barriers for electrons failed the same check (1.6 eV off, no better than no change), and oxynitrides, the interface's own dipole and the other properties are unchecked.", "properties": {"barrier for holes": {"bar": "missed, with an error in a change of 0.63 eV, where 0.5 was allowed and predicting no change gives 1.03", "least_change_taken_as_resolved": "0.65 eV"}}, "failed": {"barrier for electrons": "an error in a change of 1.63 eV, against a bar of 0.50 and 1.60 for predicting no change"}}, "known_limit": "Against 12 measured cases on GaN and SiC, ten of this method's conduction edges were within about 0.8 eV, as often high as low. MgO's was about 3 eV too low, and that of an oxide of Al and Ti 1.5 eV too high. So a change in the barrier for electrons between insulators was no better than predicting none.", "caveats": ["By our own rule, a cell is partly crystallised if its cations' strongest Bragg peak is over half a perfect crystal's. Glassy ones have 0.15 to 0.4 of it, and some lie between.", "The hybrid's gaps of these glasses can miss those of real films by about 2 eV either way. Silica's is 9.9 eV against a measured 8.9 (Afanas'ev and Stesmans, 2000), and MgO's barriers on GaN are 2.3 eV for holes and 0.1 for electrons, against a measured 1.2 and 2.8 (Supardan and colleagues, 2019)."], "quench_ps": 14.7, "partly_crystallised": false, "density_g_cm3": 2.582, "optical_permittivity_zz": 2.856, "gap_ev": {"r2scan": 4.755, "hse06": 6.091, "dielectric_dependent_pbe0": 7.928, "dielectric_dependent_pbe0_with_vibrations": 7.326}, "cations": {"B": {"anions_around": 3.207, "median_bond_angstrom": 1.379}, "Sc": {"anions_around": 6.158, "median_bond_angstrom": 2.13}}, "largest_force_left_ev_angstrom": 0.036, "structure_from_learned_potential": {"lattice_angstrom": [[11.434, 0.0, 0.0], [0.0, 11.434, 0.0], [0.0, 0.0, 11.434]], "sites_fractional": [["O", 0.8243, 0.6644, 0.5582], ["O", 0.4821, 0.451, 0.2633], ["O", 0.9091, 0.4291, 0.4671], ["O", 0.635, 0.1314, 0.3515], ["O", 0.6679, 0.9859, 0.0981], ["O", 0.6045, 0.7553, 0.5504], ["O", 0.9333, 0.8745, 0.4343], ["Sc", 0.0998, 0.8437, 0.4875], ["Sc", 0.9317, 0.3217, 0.6231], ["O", 0.8742, 0.9293, 0.1111], ["O", 0.6049, 0.1064, 0.5905], ["O", 0.6164, 0.3257, 0.9806], ["O", 0.412, 0.0377, 0.2949], ["O", 0.2258, 0.3325, 0.8291], ["B", 0.1938, 0.6261, 0.4546], ["O", 0.2505, 0.5244, 0.5112], ["B", 0.7123, 0.0428, 0.3421], ["B", 0.1859, 0.8888, 0.215], ["Sc", 0.1036, 0.4921, 0.7711], ["Sc", 0.0527, 0.3635, 0.1247], ["O", 0.2085, 0.4263, 0.2234], ["Sc", 0.1709, 0.0958, 0.0437], ["Sc", 0.3615, 0.3849, 0.7354], ["B", 0.8105, 0.9477, 0.7718], ["Sc", 0.9253, 0.5991, 0.4382], ["Sc", 0.8044, 0.5924, 0.7188], ["B", 0.389, 0.1374, 0.2301], ["O", 0.5145, 0.0092, 0.7561], ["O", 0.5174, 0.4273, 0.8232], ["B", 0.3917, 0.9181, 0.2771], ["B", 0.3651, 0.515, 0.4996], ["B", 0.7739, 0.985, 0.1459], ["O", 0.869, 0.0569, 0.7496], ["O", 0.3048, 0.1487, 0.1508], ["Sc", 0.0718, 0.0232, 0.7768], ["Sc", 0.7807, 0.3348, 0.9406], ["B", 0.5666, 0.4258, 0.5436], ["O", 0.2744, 0.2446, 0.6238], ["O", 0.6286, 0.4701, 0.6441], ["O", 0.7996, 0.0384, 0.2582], ["Sc", 0.7825, 0.8322, 0.5192], ["O", 0.1163, 0.8541, 0.6795], ["B", 0.3109, 0.1978, 0.5172], ["O", 0.1995, 0.6125, 0.3288], ["O", 0.5883, 0.3045, 0.52], ["B", 0.9643, 0.636, 0.1814], ["O", 0.5029, 0.2235, 0.7025], ["O", 0.4181, 0.9655, 0.9592], ["O", 0.7971, 0.8769, 0.6802], ["Sc", 0.2701, 0.7078, 0.6949], ["B", 0.8375, 0.3586, 0.2016], ["O", 0.1054, 0.3651, 0.6351], ["B", 0.1523, 0.2566, 0.6477], ["B", 0.1716, 0.3478, 0.9326], ["O", 0.0567, 0.5476, 0.1871], ["O", 0.1755, 0.9985, 0.4937], ["O", 0.4191, 0.3937, 0.0013], ["O", 0.8959, 0.6457, 0.2765], ["Sc", 0.597, 0.3058, 0.3295], ["O", 0.4331, 0.924, 0.5802], ["O", 0.0772, 0.422, 0.9404], ["B", 0.0683, 0.7907, 0.7712], ["B", 0.5052, 0.5102, 0.3592], ["O", 0.2339, 0.1848, 0.4282], ["O", 0.6005, 0.7837, 0.9255], ["O", 0.081, 0.1675, 0.6747], ["O", 0.4445, 0.6924, 0.6576], ["B", 0.1563, 0.0875, 0.4178], ["B", 0.1598, 0.5334, 0.2519], ["O", 0.2268, 0.0115, 0.8837], ["O", 0.9549, 0.6943, 0.0811], ["O", 0.7747, 0.9274, 0.8824], ["O", 0.9367, 0.4855, 0.715], ["O", 0.121, 0.8465, 0.3048], ["Sc", 0.5977, 0.9559, 0.9404], ["O", 0.8407, 0.1777, 0.9805], ["O", 0.6901, 0.9486, 0.4133], ["B", 0.5206, 0.3805, 0.9449], ["O", 0.7878, 0.6921, 0.8745], ["Sc", 0.8872, 0.8098, 0.9762], ["O", 0.4252, 0.5859, 0.4162], ["O", 0.3512, 0.8869, 0.7711], ["Sc", 0.4351, 0.7616, 0.4837], ["O", 0.8729, 0.3914, 0.0912], ["O", 0.0054, 0.8553, 0.8489], ["O", 0.1267, 0.951, 0.1327], ["Sc", 0.3492, 0.3438, 0.1495], ["O", 0.9065, 0.2305, 0.4688], ["B", 0.9528, 0.1542, 0.0029], ["O", 0.6755, 0.1228, 0.7955], ["O", 0.5992, 0.4799, 0.4306], ["B", 0.5302, 0.2111, 0.5805], ["O", 0.9319, 0.3377, 0.2797], ["B", 0.6729, 0.7257, 0.8564], ["O", 0.0285, 0.1003, 0.9247], ["O", 0.7204, 0.4666, 0.8244], ["O", 0.4277, 0.1744, 0.5037], ["O", 0.3067, 0.8737, 0.2102], ["O", 0.0137, 0.1865, 0.1029], ["O", 0.0788, 0.6505, 0.4966], ["O", 0.2021, 0.2911, 0.0329], ["B", 0.7925, 0.1501, 0.7711], ["B", 0.334, 0.9566, 0.8804], ["B", 0.6218, 0.4504, 0.7635], ["B", 0.4336, 0.9409, 0.6981], ["O", 0.468, 0.8582, 0.3452], ["B", 0.9139, 0.3261, 0.4033], ["O", 0.2783, 0.5399, 0.7439], ["O", 0.4535, 0.235, 0.2497], ["Sc", 0.5252, 0.0176, 0.4501], ["O", 0.8289, 0.2623, 0.7585], ["O", 0.7284, 0.3465, 0.2372], ["O", 0.6358, 0.6836, 0.7446], ["Sc", 0.9793, 0.9611, 0.272], ["B", 0.5779, 0.1135, 0.7167], ["O", 0.2609, 0.7333, 0.5061], ["O", 0.076, 0.0888, 0.3321], ["B", 0.5628, 0.7115, 0.6531], ["O", 0.4331, 0.4394, 0.5645], ["O", 0.1033, 0.6773, 0.7822]]}, "structure_after_r2scan": {"lattice_angstrom": [[11.497, -0.061, -0.215], [-0.061, 11.816, -0.219], [-0.215, -0.219, 10.988]], "sites_fractional": [["O", 0.8068, 0.6615, 0.5562], ["O", 0.4721, 0.4374, 0.253], ["O", 0.9053, 0.4429, 0.4648], ["O", 0.646, 0.1341, 0.3638], ["O", 0.6881, 0.0275, 0.106], ["O", 0.5911, 0.7679, 0.5669], ["O", 0.9249, 0.8148, 0.4218], ["Sc", 0.0951, 0.8277, 0.4928], ["Sc", 0.9066, 0.3305, 0.6193], ["O", 0.8675, 0.9225, 0.1283], ["O", 0.6033, 0.122, 0.5975], ["O", 0.6122, 0.3475, 0.9934], ["O", 0.4384, 0.0367, 0.2714], ["O", 0.2242, 0.28, 0.8189], ["B", 0.1929, 0.6259, 0.445], ["O", 0.2568, 0.5368, 0.5181], ["B", 0.7195, 0.0459, 0.3634], ["B", 0.1771, 0.8769, 0.2073], ["Sc", 0.0867, 0.4791, 0.7727], ["Sc", 0.0521, 0.3588, 0.113], ["O", 0.2096, 0.4199, 0.2123], ["Sc", 0.144, 0.0871, 0.096], ["Sc", 0.3625, 0.366, 0.7487], ["B", 0.8296, 0.9703, 0.7602], ["Sc", 0.9186, 0.612, 0.4304], ["Sc", 0.7985, 0.601, 0.7219], ["B", 0.4044, 0.136, 0.2172], ["O", 0.5273, 0.0174, 0.7559], ["O", 0.52, 0.4397, 0.8223], ["B", 0.3888, 0.9281, 0.2657], ["B", 0.3711, 0.5188, 0.5002], ["B", 0.7832, 0.996, 0.1646], ["O", 0.8445, 0.08, 0.7251], ["O", 0.295, 0.1582, 0.1817], ["Sc", 0.1314, 0.9986, 0.8016], ["Sc", 0.7693, 0.3465, 0.9317], ["B", 0.5633, 0.427, 0.5443], ["O", 0.2676, 0.2585, 0.6146], ["O", 0.6341, 0.4758, 0.6454], ["O", 0.8136, 0.0334, 0.2888], ["Sc", 0.7777, 0.8256, 0.524], ["O", 0.1459, 0.8269, 0.6822], ["B", 0.3019, 0.1868, 0.5218], ["O", 0.1923, 0.6031, 0.3184], ["O", 0.5778, 0.3076, 0.5222], ["B", 0.9733, 0.624, 0.1567], ["O", 0.4956, 0.2295, 0.7122], ["O", 0.4515, 0.0118, 0.9773], ["O", 0.843, 0.885, 0.6744], ["Sc", 0.2553, 0.6567, 0.6759], ["B", 0.8437, 0.37, 0.1961], ["O", 0.0751, 0.3243, 0.6706], ["B", 0.1602, 0.2385, 0.693], ["B", 0.1672, 0.3099, 0.9221], ["O", 0.0698, 0.543, 0.1475], ["O", 0.0757, 0.9941, 0.4686], ["O", 0.4038, 0.3691, 0.9683], ["O", 0.907, 0.6112, 0.2535], ["Sc", 0.6073, 0.2998, 0.3222], ["O", 0.418, 0.9379, 0.5838], ["O", 0.0774, 0.3865, 0.9241], ["B", 0.089, 0.7737, 0.7753], ["B", 0.4996, 0.5001, 0.3524], ["O", 0.2279, 0.1321, 0.4418], ["O", 0.617, 0.8213, 0.9243], ["O", 0.1307, 0.1263, 0.6993], ["O", 0.4301, 0.7001, 0.6677], ["B", 0.1283, 0.0736, 0.4021], ["B", 0.1615, 0.5251, 0.2316], ["O", 0.2429, 0.0257, 0.9513], ["O", 0.9613, 0.6974, 0.0687], ["O", 0.8008, 0.9483, 0.8767], ["O", 0.9252, 0.4914, 0.7127], ["O", 0.1331, 0.835, 0.3091], ["Sc", 0.6243, 0.9907, 0.9374], ["O", 0.8485, 0.183, 0.9281], ["O", 0.6871, 0.9544, 0.4304], ["B", 0.5165, 0.3843, 0.939], ["O", 0.7932, 0.7169, 0.8727], ["Sc", 0.9066, 0.8273, 0.9744], ["O", 0.425, 0.5796, 0.4101], ["O", 0.3376, 0.9599, 0.7856], ["Sc", 0.4244, 0.7755, 0.491], ["O", 0.8714, 0.3953, 0.0794], ["O", 0.0375, 0.844, 0.8553], ["O", 0.0985, 0.9163, 0.1235], ["Sc", 0.3495, 0.3294, 0.1387], ["O", 0.9105, 0.2474, 0.454], ["B", 0.952, 0.1466, 0.978], ["O", 0.6688, 0.1422, 0.8219], ["O", 0.595, 0.4722, 0.426], ["B", 0.5236, 0.2175, 0.5847], ["O", 0.9445, 0.3552, 0.2716], ["B", 0.6782, 0.7481, 0.8608], ["O", 0.0245, 0.0687, 0.9294], ["O", 0.7198, 0.4868, 0.8394], ["O", 0.4206, 0.1737, 0.5031], ["O", 0.2949, 0.9004, 0.1935], ["O", 0.9928, 0.193, 0.0888], ["O", 0.0815, 0.6415, 0.4986], ["O", 0.1967, 0.2688, 0.0319], ["B", 0.794, 0.1663, 0.7968], ["B", 0.3524, 0.0015, 0.9142], ["B", 0.6233, 0.4661, 0.7687], ["B", 0.4261, 0.9701, 0.7053], ["O", 0.4473, 0.8646, 0.3471], ["B", 0.9197, 0.3442, 0.397], ["O", 0.2641, 0.5049, 0.7511], ["O", 0.4804, 0.2243, 0.2114], ["Sc", 0.5249, 0.0241, 0.4533], ["O", 0.8038, 0.2794, 0.7527], ["O", 0.7392, 0.3529, 0.2393], ["O", 0.6244, 0.6846, 0.7587], ["Sc", 0.9793, 0.9339, 0.2839], ["B", 0.5796, 0.1258, 0.7284], ["O", 0.2572, 0.7316, 0.4902], ["O", 0.0876, 0.0804, 0.284], ["B", 0.5494, 0.7182, 0.6671], ["O", 0.4349, 0.4459, 0.5687], ["O", 0.106, 0.6597, 0.7812]]}, "run_times": ["r²SCAN and HSE06 on the channel's crystal in our DFT code (4 atoms): 11 s on 16 vCPUs (Intel Xeon).", "melt, quench and vibrations of the glass with PET-MAD, 6 runs (120 atoms): 2,357 to 3,299 s each on 4 vCPUs (AMD EPYC).", "r²SCAN relaxation of the glass in our DFT code, 6 runs (120 atoms): 150 to 556 s each on 16 vCPUs (AMD EPYC).", "levels of the glass in our DFT code, once with HSE06 and twice with dielectric-dependent PBE0, 6 runs (120 atoms): 279 to 596 s each on 16 vCPUs (AMD EPYC, Intel Xeon).", "melt and quench of the insulator on the channel with PET-MAD, 10 runs (302 atoms): 1,391 to 3,081 s each on 16 vCPUs (AMD EPYC, Intel Xeon).", "r²SCAN relaxation of the stack in our DFT code, 10 runs (392 atoms): 294 to 1,045 s each on 16 vCPUs (AMD EPYC, Intel Xeon)."]}